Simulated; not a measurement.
{"formula": "Cs2Pd3ScF12", "space_group": "R-3m", "property": "magnetic ground state among collinear orders", "method": {"name": "r²SCAN", "program": "dft", "known_error": "On oxides and halides that come out as metals without a U in our tests, it told rightly whether a magnet has a net moment or is an antiferromagnet in 25 of 44, and gave moments to 32 of 38 that have no magnetic order. Its competing phases and elements may have used any of our builds. Put on one zero, their energies agreed within 0.13 meV per atom in nine of ten, but about one magnetic run in fifty ended in another state."}, "notes": ["The moments are spins alone, and a site's is that within a sphere whose radius is about 0.4 of its atom's shortest bond.", "A label such as F1 counts that element's sites, in the structure's order.", "Without a U, r²SCAN can turn an insulating oxide or halide with moments into a metal.", "r²SCAN can give a metal moments that are too large, or that the real one lacks, and can choose the wrong order."], "caution": "Some of these results are doubtful; see the notes after them.", "structure": {"cell": {"a": 7.543, "c": 19.295}, "sites": [["Cs", "6c", 0, 0, 0.3723], ["Pd", "9d", 0.5, 0, 0.5], ["Sc", "3a", 0, 0, 0], ["F", "18h", 0.1284, 0.8716, 0.9428], ["F", "18h", 0.1335, 0.8665, 0.1962]], "relaxed_in": "r²SCAN", "starting_structure": "a calculated one from the Alexandria database"}, "values": {"magnetic_order": "antiferromagnetic", "kind_of_order_is_decided_in_this_method": true, "net_moment_μB_per_formula_unit": 0.0, "site_moments_μB": {"Pd": [1.16, -1.16], "F1": [0.07, -0.07], "F2": [0.1, -0.1]}, "list_of_orders": [{"order": "the ground state's order (spins opposed in none of the Pd–Pd pairs at 3.77 Å and all at 6.79 Å)", "energy_meV_per_magnetic_atom": -1.6}, {"order": "parallel spins", "energy_meV_per_magnetic_atom": 0}, {"order": "spins opposed in 1/3 of the Pd–Pd pairs at 3.77 Å and 2/3 at 6.79 Å", "energy_meV_per_magnetic_atom": 15.4}, {"order": "spins opposed in 1/3 of the Pd–Pd pairs at 3.77 Å and 5/6 at 6.79 Å", "energy_meV_per_magnetic_atom": 15.4}]}, "ground_state": {"method": "r²SCAN", "program": "dft", "energy_above_hull_meV_per_atom": 29}, "notes_on_the_results": {"notes": ["By their coarse meshes of k-points, the list's energies can be several meV off.", "Spins are parallel out to 6.53 Å, and opposed in all of the Pd–Pd pairs at 6.79 Å and in none at 7.54 Å. The spins form alternating (001) layers, 6.4 Å apart.", "This is the lowest state found from nine collinear starts. The list's distances and energies, per Pd, are from rougher runs with fewer k-points, on the structure relaxed from parallel spins. With the full k-points, and relaxed only where that promised a gain, this state lies 1.6 meV per Pd below parallel spins. Relaxing this order promised next to no gain, so its structure is the one to which the parallel start relaxed. The list leaves out further states, from +49 up."]}}